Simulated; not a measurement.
{"formula": "KLiReBr6", "space_group": "P-31c", "property": "effective masses", "method": {"name": "r²SCAN+rVV10 without spin–orbit coupling or phonons, as the bare bands' conductivity masses, averaged over each edge's carriers at 300 K", "program": "The DFT code and BoltzTraP2 26.3.1"}, "notes": ["A carrier's mass is the harmonic mean over directions.", "The distance to the next band is the least at one k-point, among the states within 0.1 eV of the edge.", "The masses are averaged over magnetic domains.", "Spin–orbit coupling on its heavy atoms can change the masses markedly.", "The moments are held in their order, which a real crystal may have lost at 300 K. Another order, even of nearly the same energy, can halve or double a heavy mass.", "The remaining notes are on the crystal's structure and ground state.", "Without a U, the gap in r²SCAN+rVV10 of a compound with moments on an open d shell can be several times too narrow.", "With spin–orbit coupling a gap in r²SCAN+rVV10 is usually too narrow, so it needn't be nearer the real one than the gap without.", "The magnetic orders were compared without spin–orbit coupling, which is strong on Re, and can change which is lowest.", "r²SCAN+rVV10 can choose the wrong magnetic order, or give one to a crystal that really has none."], "caution": "Some of these results are doubtful; see the notes after them.", "values": {"electron_mass_mₑ": 9.2, "electron_masses_by_direction_mₑ": {"in the ab plane": 7.2, "along c": 21}, "electron_density_of_states_mass_mₑ": 9.4, "effective_density_of_conduction_states_at_300_K_per_cm3": 7.2e+20, "distance_to_the_next_conduction_band_of_its_spin_eV": 0.0, "hole_mass_mₑ": 8.3, "hole_masses_by_direction_mₑ": {"in the ab plane": 6.2, "along c": 26}, "hole_density_of_states_mass_mₑ": 7.3, "effective_density_of_valence_states_at_300_K_per_cm3": 4.9e+20, "distance_to_the_next_valence_band_of_its_spin_eV": 0.0}, "structure": {"cell": {"a": 6.773, "c": 13.948}, "sites": [["K", "2b", 0, 0, 0], ["Li", "2c", "1/3", "2/3", 0.25], ["Re", "2d", "2/3", "1/3", 0.25], ["Br", "12i", 0.0195, 0.376, 0.6451]], "relaxed_in": "r²SCAN+rVV10", "starting_structure": "a calculated one from the Alexandria database"}, "ground_state": {"method": "r²SCAN+rVV10", "program": "dft", "energy_above_hull_meV_per_atom": 49, "magnetic_order": "antiferromagnetic"}, "notes_on_the_results": {"notes": ["The magnetic cell is twice as large as the crystal's primitive cell. That folds the bands, so the next band can be the same one, brought from another wavevector.", "The remaining notes are on the crystal's structure and ground state.", "The ground state's band edges weren't searched for again with spin–orbit coupling, so its gap with that may be too wide."], "on_the_method": {"known_error": "We have no test on magnets or on bands as narrow as its electrons' and holes', whose masses depend strongly on the functional, and whose real carriers often hop as small polarons."}}, "run_times": {"this_property": ["r²SCAN+rVV10 single point with band energies, 6 runs (36 atoms, 54 k-points, spin-polarised): from 67 s (bands at 20 k-points) to 5.3 min (bands at 160 k-points) on 16 vCPUs, summing to 18 min.", "BoltzTraP2, band interpolation and Boltzmann transport (36 atoms, 24 bands, 111 irreducible k-points): 3 s on 4 vCPUs (AMD EPYC).", "Together these used 4.8 vCPU-hours."]}}